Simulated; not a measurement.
{"step": "cyclo[C(CC)CCCHCHCH]* → CCHCHCHC(C)CC*", "face": "Mo(321)", "about": "Part of a network of reactions for the thermal atomic layer deposition of Mo on itself. The slab was cut from the crystal at rev-vdW-DF2's lattice (a = 3.149 Å), and is 8.2 Å thick, with its lowest 45% of atoms held. It has narrow (110) terraces, between close-packed steps. In rev-vdW-DF2's tests of this slab with Cl, CO and an adatom, a finer k-mesh than the energies' moved an energy of adsorption by up to 0.02 eV (0.9%), a wider cell (where the site was the same) by 0.010 eV (0.5%), and more held layers by 0.007 eV (0.4%), where the percentages are of those energies' mean size.", "method": "Plane-wave PAW DFT in our DFT code. rev-vdW-DF2 made the structures and vibrations, from starts that learned potentials proposed, and r²SCAN+rVV10, optB88-vdW and RPBE are single points on those structures. optB88-vdW is close kin to rev-vdW-DF2, so their agreement shows little, and RPBE has no dispersion, so it binds large fragments too weakly. A star marks what is adsorbed. Each fragment is alone in its cell on a clean face, where a film that grows is crowded and rough. Energies are electronic, with no zero-point energy unless they say so. The slab is Mo66, with its lowest 30 atoms held, in a cell of 1.11 nm² by 25 Å, with a dipole correction. Its k-mesh is 2×2 shifted for structures and 3×3 for energies, which are extrapolated from a Gaussian smearing of 0.2 eV. Each energy had a search for lower electronic states. rev-vdW-DF2's also tested for a magnet, and the other methods have spin only where it found one. Wavenumbers are with the slab held still, so by the reduced mass the stretch of a bond to one of its atoms is too low, by up to about half where that atom is much the lighter. Reactants and products are each at their lowest found, and apart, from runs that aren't among those timed here. Atoms count as bonded within 1.22 times the sum of their covalent radii plus 0.1 Å, and hollows of different stacking aren't told apart.", "search": "The learned potential PET-MAD began 18 scans and 40 guesses with the bonds half made, and refined the lowest, which it also tried at 24 other places. Another learned potential climbed from 32 copies of the lowest tops. DFT tried 2 of the lowest paths, and a lower one may exist. Moves between sites and conformers are taken to be faster than the step. One calculator jumped between all these structures, which is the likely cause of any warning on its trajectory's energy.", "known_errors": ["Against 15 barriers of small molecules on Ru, Rh, Ir and NiAl, derived from measurements (three are those of functionals that match molecular beams, one of them RPBE), the mean absolute error was 0.41 eV (46% of the mean size) in rev-vdW-DF2, 0.50 (55%) in r²SCAN+rVV10, 0.35 (39%) in optB88-vdW and 0.16 (18%) in RPBE. On average rev-vdW-DF2 put the 7 from the gas 0.56 eV (77%) too low, the 5 splittings on the surface 0.29 eV (31%) too low and the 3 recombinations 0.28 eV (22%) too high. In rev-vdW-DF2, 29 differences between them of over 0.2 eV (0.87 on average) were 58% off, and 86% had the right sign. So rev-vdW-DF2 missed our pass mark (0.2 eV and 25%, with differences under 50% off and 85% right in sign). RPBE met it. Trends between faces are barely tested. No measured case had a halogen, a precursor or a large ligand, or was on Mo or a silicide.", "A random 162 steps were searched again on PET-MAD alone, about three times as hard and from another seed. In rev-vdW-DF2 its top was over 0.1 eV lower (about 14% of a typical barrier) in 24, and that much higher in 11. Only 10 of the lower ones were converged saddles that lead to the products, and those were at most 0.5 eV lower.", "As a test of the program alone, VASP made r²SCAN+rVV10 single points on the same structures for 1099 steps of smaller fragments without spin. Its barriers differed from our DFT code's by a mean 0.004 eV (0.6% of their mean size), and by at most 0.03."], "outcome": "The top is a saddle that was converged on DFT's forces, with a negative curvature along its mode. DFT relaxations from its two sides gave the structures before and after it. Those could stop at 0.05 eV/Å, so either may be a shelf and no true minimum.", "top_above_the_reactants_eV": {"rev-vdW-DF2": 0.88, "r²SCAN+rVV10": 0.86, "optB88-vdW": 0.97, "RPBE": 0.88, "range": "0.11 eV, 12% of their mean size (0.11 eV without RPBE)"}, "reaction_energy_eV": {"rev-vdW-DF2": 0.15, "r²SCAN+rVV10": 0.03, "optB88-vdW": 0.21, "RPBE": 0.22, "range": "0.19 eV, 125% of their mean size (0.18 eV without RPBE)", "signs": "too near zero to tell"}, "rates": {"about": "By transition-state theory, at kT/h over the highest in free energy of the top and the two sides, with no tunnelling, diffusion or count of equivalent paths. Where two fragments meet, a constant is per site, and is to be multiplied by both coverages. The adsorbate's atoms vibrate harmonically on a rigid slab, with imaginary modes and those under 50 cm⁻¹ raised to that, which understates the entropy of what is loosely bound.", "°C": [200, 300, 400], "forward": {"rev-vdW-DF2_zero_point_change_to_the_top_eV": -0.11, "rev-vdW-DF2_prefactor_over_the_top_at_300_°C_per_s": "1.8e+13", "log10_rate_constant_per_s": {"rev-vdW-DF2": [4.9, 6.4, 7.5], "r²SCAN+rVV10": [5.1, 6.6, 7.7], "optB88-vdW": [4.0, 5.7, 6.9], "RPBE": [4.9, 6.4, 7.5], "range": [1.1, 0.9, 0.8], "range_without_RPBE": [1.1, 0.9, 0.8]}}, "backward": {"rev-vdW-DF2_zero_point_change_to_the_top_eV": -0.01, "rev-vdW-DF2_prefactor_over_the_top_at_300_°C_per_s": "1.5e+13", "log10_rate_constant_per_s": {"rev-vdW-DF2": [5.5, 6.9, 7.9], "r²SCAN+rVV10": [4.5, 6.1, 7.2], "optB88-vdW": [5.3, 6.7, 7.7], "RPBE": [6.2, 7.4, 8.3], "range": [1.7, 1.3, 1.1], "range_without_RPBE": [1.0, 0.8, 0.7]}}}, "in_rev-vdW-DF2": {"apart": {"cyclo[C(CC)CCCHCHCH]*": "C to 4 Mo; C to 3 Mo; C to 1 Mo (×4); C to 2 Mo (×2)", "CCHCHCHC(C)CC*": "C to 3 Mo (×4); C to 2 Mo (×3); C to 1 Mo"}, "along_the_path": {"before": {"eV_against_the_top_on_the_structures_mesh": -0.85, "parting_C4–C5_Å": 1.43, "bonded": "C to 4 Mo; C to 3 Mo; C to 1 Mo (×4); C to 2 Mo (×2)"}, "top": {"eV_against_the_top_on_the_structures_mesh": 0.0, "parting_C4–C5_Å": 2.07, "bonded": "C to 4 Mo (×2); C to 3 Mo (×2); C to 1 Mo (×4)"}, "after": {"eV_against_the_top_on_the_structures_mesh": -0.46, "parting_C4–C5_Å": 2.8, "bonded": "C to 4 Mo (×2); C to 3 Mo (×2); C to 1 Mo (×4)"}}, "at_the_top": {"bonds_to_the_slab_Å": {"C1–Mo(s)": [2.11, 2.2, 2.31, 2.44], "C2–Mo(s)": [2.21, 2.29, 2.38], "C3–Mo(s)": [2.29], "C4–Mo(s)": [2.05, 2.18, 2.38], "C5–Mo(s)": [2.13, 2.26, 2.31, 2.42], "C6–Mo(s)": [2.34], "C8–Mo(s)": [2.44], "C10–Mo(s)": [2.39]}, "own_bonds_Å": {"C1–C2": 1.42, "C2–C3": 1.49, "C3–C4": 1.48, "C5–C6": 1.45, "C6–C8": 1.41, "C3–C10": 1.44, "C8–C10": 1.44}, "bader_charge_e": -3.12, "bader_charges_e": {"C1": -0.81, "C2": -0.54, "C3": -0.06, "C4": -0.69, "C5": -0.74, "C6": -0.13, "C8": -0.12, "C10": -0.17}, "work_function_eV": {"clean": 4.45, "with_it": 4.18}, "d_band_centre_of_the_bonded_atoms_when_clean_eV": -0.2, "largest_move_of_a_slab_atom_Å": 0.2, "wavenumbers_cm-1": "355i 136 212 228 250 284 309 326 352 413 461 475 490 523 558 609 725 749 768 854 896 966 1001 1083 1156 1204 1226 1329 1390 1423 3018 3034 3072", "structure_Å": "C1 0.00 0.00 0.19; C2 -1.30 0.07 0.75; C3 -2.13 1.24 1.15; C4 -2.00 2.45 0.31; C5 -3.81 3.44 0.30; C6 -4.47 3.17 1.56; H7 -5.07 3.97 2.01; C8 -4.29 1.97 2.28; H9 -4.92 1.80 3.16; C10 -3.26 1.01 2.01; H11 -3.21 0.15 2.70; Mo(s) -1.20 0.37 -1.61; Mo(s) 0.79 -1.48 -1.40; Mo(s) 1.69 0.94 -0.64; Mo(s) -1.21 -2.11 0.05; Mo(s) -3.35 -0.36 0.05; Mo(s) -3.20 2.19 -1.49; Mo(s) -2.28 4.65 -0.54; Mo(s) -0.26 2.86 -0.70; Mo(s) -5.18 4.16 -1.42; Mo(s) -5.32 1.54 0.11"}}, "run_times": ["a search for a fragment's poses with the learned potential PET-MAD (77 atoms): 518 s on 16 vCPUs (AMD EPYC).", "a search for a step's saddles with the learned potential PET-MAD (77 atoms): 412 s on 16 vCPUs (AMD EPYC).", "rev-vdW-DF2 search for a saddle and its ends in our DFT code, with the learned potential PET-MAD choosing the steps (77 atoms): 579 s on 16 vCPUs (AMD EPYC).", "rev-vdW-DF2 relaxation of a slab in our DFT code (66 atoms): 29 s on 16 vCPUs (AMD EPYC).", "rev-vdW-DF2 single point on a slab in our DFT code, with a search for lower electronic states, 3 runs (66 to 77 atoms): 16 to 319 s each on 16 vCPUs (AMD EPYC).", "r²SCAN+rVV10 single point on a slab in our DFT code, with a search for lower electronic states, 2 runs (66 to 77 atoms): 117 to 208 s each on 16 vCPUs (AMD EPYC, Intel Xeon).", "optB88-vdW single point on a slab in our DFT code, with a search for lower electronic states, 2 runs (66 to 77 atoms): 36 to 209 s each on 16 vCPUs (AMD EPYC, Intel Xeon).", "RPBE single point on a slab in our DFT code, with a search for lower electronic states, 2 runs (66 to 77 atoms): 34 to 190 s each on 16 vCPUs (AMD EPYC, Intel Xeon).", "searches for saddles and their ends with a learned potential, and not DFT (77 atoms): 37 s on one shared H100.", "rev-vdW-DF2 force constants of an adsorbate by finite differences in our DFT code, 2 runs (77 atoms): 762 to 975 s each on 16 vCPUs (Intel Xeon)."]}